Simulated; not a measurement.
{"formula": "Sc4InC2Bi", "space_group": "P-6m2", "property": "orbital make-up of the electronic states", "method": {"name": "r²SCAN, with Löwdin's projections of the states", "program": "our DFT code", "known_error": "In our tests on 61 crystals, our DFT code and VASP agreed within 0.05 eV on a centre and 1 point on a share nine times in ten, but another choice of orbitals often changes a share by 10 to 60% of itself, and typically moves a centre by 0.1 eV, or by 0.3 for an early metal's d and 0.7 for a metal's p."}, "notes": ["Our DFT code projects the states on free atoms' orbitals, made orthogonal by Löwdin's method, and our own script averages over energy, so counts and shares are approximate.", "A shell's centre is the mean energy of the middle 80% of its filled states, over all its element's atoms, and its marks are the means around their 10% and 90% points. Its count includes its share of the bonds, so a formally empty shell has one too.", "Energies are from the Fermi level, and states are counted down to −17 eV. A shell may have gaps between its marks, so its centre is a mean and needn't be a level. Weight in a distant band can pull a mark far out, and the centre too.", "Densities of states are of both spins, and are converged to about 5%, except beside narrow peaks and in dips. Those at the Fermi level are averaged over about 0.1 eV, so beside a steep edge they take in its tail.", "The rest of the states lies in shells that aren't named, such as most elements' outer s, or in no orbital, as between the atoms. Most metals' empty p shells aren't projected on, so their neighbours' counts and shares take in part of that weight.", "The d shell of Sc is wide enough to take in part of the neighbours' states, so its weight in the filled states and at the Fermi level can be too high.", "These states are calculated without spin–orbit coupling, which would split Bi 6p and In 5p."], "structure": {"cell": {"a": 3.401, "c": 14.926}, "sites": [["Sc", "2g", 0, 0, 0.3308], ["Sc", "2h", "1/3", "2/3", 0.1699], ["In", "1a", 0, 0, 0], ["C", "2i", "2/3", "1/3", 0.2544], ["Bi", "1d", "1/3", "2/3", 0.5]], "relaxed_in": "r²SCAN", "starting_structure": "a calculated one from the Open Quantum Materials Database"}, "values": {"filled_shells": {"Sc 3d": {"electrons_per_atom": 1.7, "centre_eV": null, "lower_mark_eV": null, "upper_mark_eV": -0.5}, "In 5s": {"electrons_per_atom": 1.3, "centre_eV": -4.96, "lower_mark_eV": -7.4, "upper_mark_eV": -2.0}, "In 5p": {"electrons_per_atom": 2.3, "centre_eV": -1.89, "lower_mark_eV": null, "upper_mark_eV": -0.4}, "C 2p": {"electrons_per_atom": 3.5, "centre_eV": -2.28, "lower_mark_eV": -3.5, "upper_mark_eV": -1.6}, "Bi 6s": {"electrons_per_atom": 1.8, "centre_eV": -11.46, "lower_mark_eV": -13.2, "upper_mark_eV": -7.4}, "Bi 6p": {"electrons_per_atom": 3.6, "centre_eV": -3.25, "lower_mark_eV": null, "upper_mark_eV": -1.1}}, "states_at_the_fermi_level_per_eV_per_atom": 0.38, "mean_states_per_eV_per_atom_in_ranges_from_the_fermi_level": {"−1.5 to 0 eV": 0.33, "−0.3 to 0 eV": 0.26, "0 to 0.3 eV": 0.43, "0 to 1.5 eV": 0.46}, "shares_at_the_fermi_level_percent": {"Sc 3d": 72, "In 5p": 11, "Bi 6p": 9, "In 5s": 2, "C 2p": 1, "the rest": 4}, "states_at_the_fermi_level_per_eV_per_atom_of_its_element": {"Sc 3d": 0.54, "In 5s": 0.057, "In 5p": 0.32, "C 2p": 0.019, "Bi 6s": 0.014, "Bi 6p": 0.28}}, "ground_state": {"method": "r²SCAN", "program": "our DFT code", "energy_above_hull_meV_per_atom": 1, "magnetic_order": "none"}, "notes_on_the_results": {"notes": ["Part of Sc 3d lies far down, among the s bands, which pull its lower mark down to −7.3 eV, and can pull its centre too, which comes out at −2.30 eV, so neither is given as a value.", "Part of In 5p lies far down, among the s bands, which pull its lower mark down to −5.9 eV, so that isn't given as a value.", "Part of Bi 6p lies far down, among the s bands, which pull its lower mark down to −6.1 eV, so that isn't given as a value.", "Within 1.5 eV of the Fermi level the density of states, per eV and atom and averaged over about 0.1 eV, is highest (0.57) at +0.75 eV. Within 1.5 eV of the Fermi level it is lowest (0.21) at −1.40 eV."]}, "run_times": {"this_property": ["Our DFT code, r²SCAN single point with density of states (8 atoms, 432 k-points, 2,420-point k-mesh for the density of states): 49 s on 4 vCPUs (AMD EPYC)."]}}